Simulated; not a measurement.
{"formula": "Tm5Ni2In4", "space_group": "Pbam", "property": "relaxed structure and formation energy", "method": {"name": "r²SCAN", "program": "our DFT code", "known_error": "On compounds of trivalent lanthanides with 4f in the core in our tests, it missed measured volumes by 1.5% and five formation enthalpies by 0.1 eV per atom on average. Its competing phases and elements may have used any of our builds. Put on one zero, their energies agreed within 0.13 meV per atom in nine of ten, but about one magnetic run in fifty ended in another state."}, "notes": ["A learned potential took the relaxation's first steps, and DFT finished it. No distortion of lower symmetry was looked for, except any that an order of spins or orbitals brings, so the crystal may be unstable against one.", "The hull is built from a list of measured and predicted phases of these elements, in the same method. Most of those were relaxed by a learned potential and then loosely by DFT, which in a few left the potential's cell as it was.", "The states at the Fermi level are averaged over about 0.1 eV.", "A label such as Tm1 counts that element's sites, in the structure's order.", "Our list of phases has no other structure of this formula, so none was compared.", "Tm is calculated as trivalent, with its 4f electrons held in the core, so their moment and levels are left out. Its PAW file is pslibrary's, regenerated with an added f projector that was set by agreement with VASP.", "Holding 4f in the core leaves false steps in formation energy from one lanthanide to the next. The energy above the hull mostly cancels these steps. A frozen 4f shell overstates the lanthanides' contraction."], "structure": {"cell": {"a": 7.836, "b": 17.643, "c": 3.531}, "sites": [["Tm", "2a", 0, 0, 0], ["Tm", "4g", 0.1165, 0.4121, 0], ["Tm", "4g", 0.247, 0.2215, 0], ["Ni", "4h", 0.0277, 0.3044, 0.5], ["In", "4h", 0.0729, 0.8478, 0.5], ["In", "4h", 0.2061, 0.5693, 0.5]], "relaxed_in": "r²SCAN", "before_relaxation": {"source": "a calculated one from the Materials Project", "space_group": "Pbam", "cell": {"a": 7.977, "b": 17.826, "c": 3.52}, "sites": [["Tm", "2a", 0, 0, 0], ["Tm", "4g", 0.1178, 0.4126, 0], ["Tm", "4g", 0.2457, 0.2214, 0], ["Ni", "4h", 0.0246, 0.3046, 0.5], ["In", "4h", 0.0732, 0.8481, 0.5], ["In", "4h", 0.2058, 0.5696, 0.5]]}}, "values": {"formation_energy_eV_per_atom": -0.622, "energy_above_hull_meV_per_atom": 0, "band_gap_eV": 0.0, "states_at_fermi_level_per_eV_per_atom": 0.55, "unenhanced_sommerfeld_coefficient_mJ_per_K2_per_mol_of_atoms": 1.29, "density_g_per_cm3": 9.67, "volume_Å3_per_atom": 22.19, "magnetic_order_without_4f_moments": "none", "dimensions_of_bonding": 3, "is_polar": false, "nearest_neighbours_Å": {"Tm–Ni": 2.69, "Ni–In": 2.8, "Tm–In": 3.1}, "neighbours": {"Tm1": "8 In (4 at 3.15 and 4 at 3.26 Å) and 4 Tm (2 at 3.38 and 2 at 3.53 Å) [cuboctahedron]", "Tm2": "2 Ni at 2.69 Å (82° apart), 6 In (2 at 3.10, 2 at 3.21 and 2 at 3.36 Å) and 5 Tm at 3.38 to 3.60 Å", "Tm3": "4 Ni (2 at 2.86 and 2 at 2.87 Å), 6 In (2 at 3.17, 2 at 3.23 and 2 at 3.30 Å) and 3 Tm (1 at 3.51 and 2 at 3.53 Å)", "Ni": "6 Tm (2 at 2.69, 2 at 2.86 and 2 at 2.87 Å) and 3 In (1 at 2.80, 1 at 2.88 and 1 at 3.22 Å)", "In1": "2 Ni at 2.80 and 3.22 Å, 8 Tm at 3.17 to 3.30 Å and 3 In (1 at 3.23 and 2 at 3.53 Å)", "In2": "1 Ni at 2.88 Å, 8 Tm at 3.10 to 3.36 Å and 3 In (1 at 3.23 and 2 at 3.53 Å)"}, "shortest_distances_of_other_pairs_Å": {"Ni–Ni": 3.53}, "lowest_mixture_of_other_formulas": [{"formula": "Tm11Ni4In9", "space_group": "Cmmm", "share_of_atoms": 0.935, "formation_energy_eV_per_atom": -0.622, "structure_is_by_analogy": true}, {"formula": "Tm2Ni2In", "space_group": "Cmmm", "share_of_atoms": 0.065, "formation_energy_eV_per_atom": -0.595, "structure_is_from": "the Materials Project"}], "energy_above_that_mixture_meV_per_atom": -2}, "measured": ["The measured magnetic order of its Tm atoms is antiferromagnetic, at low temperature (quoted by Baran et al., Journal of Alloys and Compounds, 2021). The calculation holds the 4f electrons of Tm in the core, and so leaves out their moments.", "The measured Néel temperature of its Tm atoms is 4.2 K (quoted by Baran et al., Journal of Alloys and Compounds, 2021). The calculation holds the 4f electrons of Tm in the core, and so leaves out their moments.", "The measured effective moment of the f ion is 7.74 μB, whose grains had a preferred orientation, fitted above about 70 K, from a Curie–Weiss fit, on a polycrystal (Szytuła et al., Journal of Alloys and Compounds, 2014).", "A real order can be non-collinear, or repeat over a longer distance than any of the few arrangements that are calculated."], "notes_on_the_results": {"notes": ["The formation energy is relative to hcp Tm (taken without spin, though weak 5d moments would lower that metal by about 25 meV per atom in r²SCAN with 4f frozen), ferromagnetic fcc Ni and tetragonal In.", "The relaxed crystal is itself among the listed phases, one from the Materials Project, and the Materials Project or the COD lists a sample in its space group.", "No lower state came from starting with parallel spins."]}, "run_times": {"relaxation_and_ground_state": ["The learned potential PET-OMat, first guess at the structure, which DFT may not use (22 atoms): 13 s on 4 vCPUs (AMD EPYC).", "Our DFT code, r²SCAN single point, 2 runs (22 atoms): 35 s (60 k-points, light settings) and 39 s (20 k-points, spin-polarised) on 4 vCPUs (AMD EPYC).", "Our DFT code, r²SCAN single point, 3 runs (22 atoms): from 22 s (200 k-points) to 29 s (60 k-points, spin-polarised, light settings) on 16 vCPUs (AMD EPYC), summing to 74 s.", "Our DFT code, r²SCAN relaxation, 2 runs (22 atoms): 32 s (96 k-points, 5 steps) and 32 s (200 k-points, 3 steps) on 16 vCPUs (AMD EPYC).", "Our DFT code, r²SCAN single point with band energies (22 atoms, 108 k-points, bands at 126 k-points): 39 s on 16 vCPUs (AMD EPYC).", "Together these used 53 vCPU-minutes."]}}